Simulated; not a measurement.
{"formula": "Cs2ThBr2Cl4", "space_group": "C2/m", "property": "electric field gradients and quadrupole couplings", "method": {"name": "r²SCAN+rVV10", "program": "dft", "known_error": "In our tests on 74 crystals, 83 quadrupole couplings of various elements lay typically 10% from the measured ones, and within 25% four times in five, though small ones can be far off."}, "notes": ["The gradients are for atoms at rest. Vzz is the tensor's principal value of largest size. A coupling is the size of eQVzz/h, for the isotope's tabulated quadrupole moment Q (Stone, IAEA, INDC(NDS)-0833, 2021).", "Spin–orbit coupling is left out, which can move the gradients at and beside Th. In our tests it moved some heavy elements' by next to nothing, and Bi's in Bi₂Se₃ by over half.", "We haven't compared a gradient at Th with measurement, so the known error doesn't cover it.", "The remaining notes are on the crystal's structure and ground state.", "The gap of a halide in r²SCAN+rVV10 is typically 25 to 35% too narrow, by our tests."], "caution": "Some of these results are doubtful; see the notes after them.", "values": {"sites": {"Cs": {"Vzz_1e21_V_per_m2": -1.58, "asymmetry": 0.96, "isotope": "133Cs", "quadrupole_coupling_size_MHz": 0.131, "highest_NQR_line_MHz": 0.025}, "Th": {"Vzz_1e21_V_per_m2": 14.4, "asymmetry": 0.77, "isotope": "229Th", "quadrupole_coupling_size_MHz": 1083, "highest_NQR_line_MHz": 297}, "Br": {"Vzz_1e21_V_per_m2": 6.33, "asymmetry": 0.52, "isotope": "79Br", "quadrupole_coupling_size_MHz": 47.3, "highest_NQR_line_MHz": 24.7}, "Cl": {"Vzz_1e21_V_per_m2": 2.22, "asymmetry": 0.65, "Vzz_axis": "towards a neighbouring Th", "isotope": "35Cl", "quadrupole_coupling_size_MHz": 4.39, "highest_NQR_line_MHz": 2.35}}}, "structure": {"cell": {"a": 13.421, "b": 7.588, "c": 6.084, "beta": 91.28}, "sites": [["Cs", "4i", 0.3398, 0, 0.2623], ["Th", "2a", 0, 0, 0], ["Br", "4i", 0.1775, 0, 0.7525], ["Cl", "8j", 0.0816, 0.2567, 0.2462]], "relaxed_in": "r²SCAN+rVV10", "starting_structure": "a calculated one from the Alexandria database"}, "ground_state": {"method": "r²SCAN+rVV10", "program": "dft", "energy_above_hull_meV_per_atom": 11, "magnetic_order": "none"}, "notes_on_the_results": {"notes": ["By Löwdin's projections, Cl's p orbital along the axis of Vzz holds 1.74 electrons, and the two across it 1.83 each on average. These counts move charge from anions to cations, so they compare only between sites with like neighbours, and to about 0.03 electron. In our tests an imbalance of under 0.2 electron followed the gradient poorly.", "Where the asymmetry is near 1, Vzz's sign and axis say little."]}, "run_times": {"this_property": ["r²SCAN+rVV10 single point with electric field gradients (9 atoms, 120 k-points): 26 s on 4 vCPUs (Intel Xeon).", "r²SCAN+rVV10 single point (9 atoms, 120 k-points): 35 s on 4 vCPUs (Intel Xeon).", "Together these used 4.1 vCPU-minutes."]}}